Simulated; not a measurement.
{"formula": "GdNiO3", "space_group": "Pnma", "property": "barrier to an atom's migration", "of": {"atom": "O", "mechanism": "vacancy", "path": "the easiest"}, "method": {"name": "r²SCAN+U (U = 2.4 eV on Ni) in a supercell, on paths from nudged elastic bands in the learned potential PET-OMat", "program": "The DFT code, with UPET 0.3.1 and ASE 3.30 for the paths"}, "notes": ["The barrier is the least energy, above the lowest form of one isolated vacancy, at which the hops that were found join into an endless path. The energy to make the vacancy, its binding to other defects, and zero-point motion are left out.", "The supercell has 80 atoms and repeats every 10.5 Å, with the crystal's lattice held. The vacancy is neutral, since the crystal comes out as a metal. If the real one has a gap, its vacancy may be charged, and have another barrier.", "The potential's own figures and the size corrections come from structures that the learned potential PET-OMat relaxed and DFT didn't. The potential was trained on PBE.", "Each energy has its own size correction, for the strain between the defect and its periodic copies, which the potential finds in a cell of 320 atoms.", "An element's sites are numbered in the order in which the structure lists them.", "The search follows a limited number of forms and hops, and can miss a lower path.", "Fixed settings of the search for hops, unless a run says otherwise: BFGS relaxes the defect's forms to 0.015 eV/Å or for 150 steps, whichever comes first. Each hop is first relaxed halfway along, in up to 5 of the roomiest ways past the atoms in between. Only hops that may bear on a barrier, and a few more, get a band, by one of those ways. Another way gets one only if its middle lies below that band's top, so a lower way can be missed. A band starts with 5 to 9 images between its ends, and has springs of 1 eV/Å² and the improved tangent. FIRE moves it to 0.3 eV/Å or for 25 steps, and then, with its top image climbing and looser limits for the others, to 0.04 eV/Å or for 80 steps. A band that passes a resting place is split there. A top image that hasn't settled is then moved on its own, by BFGS. A hop is given up if its ends relax to other places, if over 0.12 eV/Å is left on its top image, or if an atom jumps over 2.2 Å between images. In a larger cell BFGS relaxes each form and saddle to 0.01 eV/Å or for 110 steps, with a saddle kept from moving along its band. Any band still running 120 minutes into the search is stopped, and so is any relaxation at 180 minutes.", "Fixed settings of DFT's correction of a hop: it takes up to 10 quasi-Newton steps, which start from the potential's force constants and move no atom over 0.2 Å. They end once the next is predicted to change the energy by under 0.02 eV, or 0.06 after the last that is allowed, and that change is added. A saddle whose first forces reach 0.15 eV/Å (rms) is also tested by a step off it, if any step is left.", "The remaining notes are on the crystal's structure and ground state.", "r²SCAN+U can choose the wrong magnetic order, or give one to a crystal that really has none."], "caution": "Some of these results are doubtful; see the notes after them.", "structure": {"cell": {"a": 5.493, "b": 7.51, "c": 5.261}, "sites": [["Gd", "4c", 0.064, 0.25, 0.4844], ["Ni", "4a", 0, 0, 0], ["O", "4c", 0.4779, 0.25, 0.5901], ["O", "8d", 0.2017, 0.5467, 0.7018]], "relaxed_in": "r²SCAN+U (U = 2.4 eV on Ni)", "starting_structure": "a calculated one from the Materials Project"}, "values": {"barrier_eV": 0.89, "path_crosses_the_crystal": "in the bc plane", "hops_calculated_in_DFT": [{"between": "O1 and O2", "length_Å": 2.73, "direction": "along ⟨112⟩", "saddle_above_the_lowest_form_eV": 0.8}, {"between": "O2 and O2", "length_Å": 2.77, "saddle_above_the_lowest_form_eV": 0.89}, {"between": "O1 and O2", "length_Å": 2.76, "saddle_above_the_lowest_form_eV": 0.9}, {"between": "O1 and O2", "length_Å": 2.79, "saddle_above_the_lowest_form_eV": 0.93}, {"between": "O2 and O2", "length_Å": 2.79, "direction": "in the ac plane", "saddle_above_the_lowest_form_eV": 0.98}], "energy_above_the_lowest_form_eV": {"O1": 0.0, "O2": 0.01}, "neighbours_of_the_moving_atom": {"at_the_limiting_saddle": "1 Ni at 1.80 Å and 2 Gd at 2.26 to 2.30 Å", "nearest_other_atom_there": "O at 2.50 Å", "nearest_Ni_there_had_they_not_moved": "1.75 Å", "nearest_Ni_when_it_is_on_its_lattice_site": "2 at 1.95 to 1.98 Å"}, "size_correction_in_the_barrier_eV": 0.02, "by_the_learned_potential_alone": {"barrier_eV": 0.9, "energies_along_the_limiting_hop_without_size_correction_eV": [0.0, 0.29, 0.62, 0.9, 0.7, 0.26, 0.01], "limiting_hop_bows_by_Å": 0.4}}, "ground_state": {"method": "r²SCAN+U", "program": "dft", "energy_above_hull_meV_per_atom": 0, "magnetic_order": "ferromagnetic", "kind_of_order_is_decided_in_this_method": false}, "notes_on_the_results": {"notes": ["As the potential relaxes it, without DFT, the vacancy is lowest at O2. It is 0.07 eV higher at O1.", "The potential's figures are counted from its own lowest form, which it puts 0.07 eV below the one that is lowest in r²SCAN+U.", "The supercell's net moment is 130.0 μB with the vacancy at rest, and 130.0 at the saddle. Each was started from one pattern of spins, and other states of the spins or orbitals, which weren't searched, could shift the barrier. With a U and so small a gap there are many such states, so the two cells may have ended in unlike ones.", "On the potential's vacancy and saddle, r²SCAN+U found forces of 0.08 eV/Å (rms). Relaxing them in r²SCAN+U moved atoms by up to 0.05 Å. That took 1 step for the vacancy and 1 step for the saddle.", "Of 13 candidate hops, the potential has a finished band for 8. With no correction for the cell's size, it has the limiting hop's top at 0.90 eV. The lowest hops that this calculation left to the potential are one from O2 to O2, of 3.05 Å along b, with its top at 1.21 eV; one from O1 to O2, of 2.77 Å, at 1.25 eV; one from O2 to O2, of 3.15 Å, at 1.49 eV. Those with no finished band include one from O1 to O1, of 3.22 Å in the ac plane, whose roughly relaxed middle lies at 1.66 eV.", "Joining hops into one network in all three directions takes 0.93 eV, by a calculation that rests partly on structures which only the potential relaxed.", "To the potential this lattice is squeezed, with a mean pressure of 5.0 GPa, which can shift its own values. PET-OMat learned the oxides and fluorides of Ni with a Hubbard U. PET-OMat takes no spins as input, and learned mostly from parallel ones.", "In the supercell the potential has 0.90 eV for the saddle that limits its own easiest path, and on the same structures, with no atom moved, a second potential, MACE-MPA-0, has 0.87 eV.", "The remaining notes are on the crystal's structure and ground state.", "Learned potentials relaxed some other structures of this formula and put them higher, and DFT didn't calculate them, so one may still be lower.", "The magnetic order is undecided, since the lowest states are too close to rank with confidence.", "The crystal comes out as a metal with its U, which suits insulators: a U favours moments, and an order of charges or orbitals that would open a gap can be missed."]}, "run_times": {"this_property": ["The learned potential PET-OMat, relaxations and nudged elastic bands for a vacancy's hops, then single points of the smaller cell in MACE-MPA-0 (79 atoms, at least 8 paths, minima and saddles relaxed again with 319 atoms): 2.6 min on 16 vCPUs (AMD EPYC).", "The learned potential PET-OMat, finite-difference Hessian to precondition DFT's steps, 7 runs (79 atoms): 50 to 69 s each on 4 vCPUs (AMD EPYC), summing to 6.9 min.", "r²SCAN+U single point, 7 runs (79 atoms, 72 k-points, spin-polarised): 6.6 to 12 min each on 16 vCPUs (AMD EPYC), summing to 65 min.", "r²SCAN+U single point, 9 runs (79 atoms, 72 k-points, spin-polarised): 5.0 to 8.7 min each on 32 vCPUs (AMD EPYC), summing to 60 min.", "Together these used 51 vCPU-hours."]}}